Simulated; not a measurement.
{"material": "amorphous Ta₄₀Ti₃₆Si₂₄", "nominal_atomic_percent": {"Si": 24.0, "Ta": 40.0, "Ti": 36.0}, "how_its_cells_were_made": "The learned potential PET-MAD-S 1.6 cooled 6 melts of about 100 atoms (starting temperature 2700 to 3100 K) at 30 to 34 K/ps, with its pressure corrected to DFT's, to 45% of their starting temperature, and then to 300 K in a few ps. VASP, in r²SCAN at one k-point, without spin, then relaxed each glass's atoms and volume at 0 K. So fast a quench leaves more disorder than a real glass has, and the composition may really crystallise or unmix.", "cell": "Number 3 of 6. One cell's values scatter about the glass's.", "atoms_in_the_cell": {"Si": 24, "Ta": 40, "Ti": 36}, "structure": {"method": "A learned potential's quench, relaxed in r²SCAN by VASP.", "cubic_cell_side_angstrom": 11.862, "positions_angstrom": {"Si": [[5.29, 10.85, 0.13], [8.75, 10.82, 3.22], [3.93, 6.06, 1.73], [10.29, 6.56, 5.55], [0.88, 10.56, 9.14], [1.15, 3.84, 8.05], [5.99, 11.08, 8.39], [0.92, 2.33, 0.28], [11.15, 1.6, 4.71], [3.26, 4.98, 5.9], [4.99, 2.93, 11.65], [0.63, 10.08, 1.69], [7.94, 4.74, 8.85], [3.9, 8.04, 9.83], [1.2, 7.47, 4.08], [6.88, 7.14, 11.6], [8.06, 8.42, 2.97], [4.3, 9.78, 5.25], [8.66, 11.59, 10.75], [4.16, 1.45, 9.22], [5.32, 6.73, 6.77], [7.43, 2.33, 1.23], [8.43, 3.27, 6.86], [5.5, 1.72, 5.52]], "Ta": [[6.09, 6.53, 9.16], [7.83, 8.94, 7.74], [9.15, 6.53, 1.15], [0.26, 3.18, 2.8], [9.89, 4.85, 10.72], [1.71, 7.66, 1.64], [10.25, 9.63, 9.92], [3.68, 2.93, 4.1], [2.39, 6.36, 11.15], [1.61, 8.14, 8.43], [2.98, 3.6, 1.24], [8.5, 11.66, 8.21], [0.98, 3.46, 5.52], [4.55, 8.32, 0.44], [4.89, 1.11, 1.62], [7.94, 6.23, 6.68], [10.32, 11.04, 0.8], [1.63, 0.71, 2.38], [11.85, 8.77, 5.8], [1.99, 10.33, 6.76], [6.81, 0.95, 3.47], [6.34, 8.18, 4.94], [3.41, 5.79, 8.41], [5.94, 10.1, 2.73], [7.32, 4.47, 11.43], [4.04, 0.07, 6.97], [2.62, 3.57, 10.21], [3.99, 0.11, 4.03], [2.27, 5.23, 3.5], [3.06, 7.63, 5.82], [11.31, 5.79, 3.13], [6.57, 9.37, 10.17], [1.69, 9.1, 11.15], [1.63, 1.1, 8.42], [10.01, 3.92, 4.93], [5.29, 5.67, 4.36], [8.78, 7.17, 9.88], [0.23, 4.83, 0.5], [10.85, 1.91, 7.29], [10.71, 8.56, 2.92]], "Ti": [[0.81, 11.74, 11.45], [11.22, 11.02, 4.06], [4.72, 9.01, 7.67], [0.83, 6.06, 6.46], [3.56, 2.83, 7.21], [7.58, 11.71, 1.07], [8.79, 0.77, 5.47], [8.41, 9.11, 0.53], [10.54, 7.57, 7.88], [3.17, 0.98, 11.55], [6.49, 1.67, 7.76], [9.97, 2.01, 0.18], [10.93, 10.82, 7.22], [10.41, 4.69, 7.79], [3.13, 10.52, 1.41], [8.82, 2.39, 9.41], [10.84, 0.45, 9.6], [3.62, 10.7, 9.73], [6.34, 0.91, 10.56], [5.64, 4.0, 2.12], [0.34, 5.9, 9.55], [3.96, 8.11, 3.22], [1.92, 9.95, 3.9], [4.81, 5.42, 11.36], [9.54, 1.4, 2.73], [1.61, 0.83, 5.36], [6.35, 6.78, 2.13], [7.23, 3.47, 4.47], [9.09, 9.06, 5.32], [5.52, 3.69, 9.3], [5.81, 4.24, 6.74], [11.23, 7.69, 11.83], [6.54, 10.96, 5.81], [9.16, 4.09, 2.11], [11.56, 2.97, 9.92], [8.37, 6.08, 3.9]]}}, "density": {"method": "The volume that VASP's r²SCAN gave after the learned potential's quench.", "known_error": "Against 31 measured amorphous metals it was 3% high on average, and its root-mean-square error in a change was 9%.", "g_per_cm3": 9.59}, "resistivity": {"method": "Calculated by the Kubo–Greenwood formula, in r²SCAN without spin, by our plane-wave PAW DFT code, at 500 eV on a shifted 3×3×3 mesh. The formula's delta function is broadened to a half-width of 0.1 eV at 1/e of its height. The conductivity is averaged over the axes. The structure is VASP's relaxed one, with no thermal motion, so the temperature enters only by the Fermi function. Spin–orbit coupling, localisation beyond the cell, and a real sample's impurities, voids and surfaces are left out.", "known_error": "It narrowly missed our bar on 93 measured amorphous metals with under 40% of Mn, Fe and Co. It was about 10% low on average, and the root-mean-square error of the logarithm was 26% (32% among films), against 53% for one constant. By a split made afterwards, the 71 that are based on transition metals give 21% against 28%, with 83% of clearly different pairs in the right order, where our bar is 85%. All ten that measure over 300 µΩ cm came out at 0.4 to 0.7 of that. Only one of the 93 held nitrogen, and none was a boride or phosphide of an early transition metal.", "at_300_k_microohm_cm": 193.0, "at_other_broadenings_microohm_cm": {"0.05 eV": 198.0, "0.2 eV": 188.0, "0.4 eV": 183.0}, "notes_on_the_results": {"cautions": ["Among the checked alloys that were calculated at 100 to 200 µΩ cm, one constant did as well as this method (22%), so a small difference from another such alloy may not be real."]}}, "density_of_states": {"method": "Our sums over the same levels, in r²SCAN without spin, by our plane-wave PAW DFT code, each broadened by exp(−x²/s²) with s = 0.15 eV, and counting both spins.", "known_error": "It wasn't checked against measurements. A measured Sommerfeld coefficient is larger than the bare one, by the electrons' coupling to vibrations and spins.", "at_the_fermi_level_per_ev_and_atom": 0.8}, "run_times": ["r²SCAN ground state and Kubo–Greenwood sums in our DFT code (100 atoms): 306 s on 16 vCPUs (AMD EPYC)."]}